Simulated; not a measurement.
{"material": "Pd₂B on GaN(0001)", "family": "contacts to nitride semiconductors", "design": {"semiconductor": "GaN", "face": "(0001)", "contact": "Pd2B"}, "name": "Pd₂B on GaN(0001)", "semiconductor": "GaN", "semiconductor_face": "(0001)", "contact": "Pd2B", "contact_structure": "relaxed from COD 1511294", "contact_space_group": "Pnnm", "spin": "none, so any magnetic order is left out", "terminating_element": null, "segregated_element": null, "method": "Periodic cells of alternating semiconductor and contact, each with two interfaces and its own orientation of the contact, which takes the strain. The learned potential PET-MAD chose each cell's endings and arrangement. Our DFT code then relaxed all but the semiconductor's middle in r²SCAN (PAW, 480 eV). A barrier joins r²SCAN's Fermi level to the bulk's HSE06 band edges through the electrostatic potential in that middle, with spin–orbit coupling in the valence edge. It is the named face's, and the interface energy is the mean of that face's and the opposite one's. The interface energy is against the bulk semiconductor and the strained contact, whose strain energy is the learned potential's, at the chemical potentials given, which are in the middle of any range that is left free, and against the pure element for any added atoms. That with no reservoir has each cell at the potentials that favour it least, of those that the two crystals allow. A relaxation has settled once its forces are under 0.12 eV/Å and the next step promises under 0.03 eV, or once they are under 0.35 eV/Å and two steps have gained under 0.03 eV.", "check_against_measurements": {"summary": "This method failed its comparison with measurements on such contacts. Against published electron barriers of 13 contacts on GaN and AlN, it was 1.16 eV off (root mean square), though studies of n-type and p-type layers differ by more than that among themselves. Within one study, the difference between two contacts was 1.00 eV off, which is worse than the 0.42 eV of predicting none. AlGaN₂, BN, most compounds and interface energies are unchecked. That comparison came before the search was made to favour stoichiometric faces, and a rerun of most of its cases was still worse than predicting none. The calculated gaps of GaN and AlN are 3.15 and 5.61 eV, against a measured 3.43 (Liu et al., MRS Proceedings) and 6.02 (Physical Review B 82, 075208, 2010). So these values are this method's, and aren't known to be a real contact's.", "properties": {}}, "notes": ["on this polar face the barrier is rough, as the potential's slope in the semiconductor's middle is followed in a straight line to the face", "every interface is clean and at 0 K; the search lets the outer 3 to 4 Å of each crystal mix, which for a reactive metal can take up most or all of the contact, as that may be only 11 Å thick", "the search is short and can miss the lowest arrangement, and the barriers have no image lowering or band bending", "the k-mesh is shifted to leave out the zone's centre, so states at a band's very edge aren't sampled; a negative barrier means that the Fermi level lies in the band, and its size is rough", "VASP supplied the band edges' small steps from the k-mesh to the true extrema, and the spin–orbit shift", "in choosing the cells, any more or less N than a stoichiometric face has was priced at whichever end of the semiconductor's range of chemical potentials favours it least", "the search could add or remove outer atoms, so the element that meets the contact needn't be the one that usually ends this face"], "electron_barrier_eV": 1.24, "hole_barrier_eV": 1.91, "hse06_band_gap_eV": 3.15, "interface_energy_J_per_m2": 1.21, "interface_energy_with_no_reservoir_J_per_m2": 1.26, "values_are": "means over the cells", "cells_without_a_result": 0, "barrier_standard_error_eV": 0.2, "barrier_standard_error_is": "from these cells' scatter", "chemical_potentials_against_the_elements_eV": {"Ga": -0.65, "N": -0.65, "Pd": -0.21, "B": -0.43}, "cells": [{"contact_face": "(111)", "contact_strains_percent": [0.0, -5.6], "area_angstrom2": 61.6, "formula": "B20Ga63N63Pd40", "electron_barrier_eV": 1.64, "hole_barrier_eV": 1.51, "interface_energy_J_per_m2": 1.12, "rough_electron_barrier_at_the_opposite_face_eV": 0.43, "k_mesh": [6, 2, 1], "largest_force_eV_per_angstrom": 0.074, "relaxation_settled": true, "thickest_mixed_layer_angstrom": 0.0, "contact_atoms": 60, "contact_atoms_over_3.6_angstrom_from_the_semiconductors": 37, "structure_from_the_learned_potential": {"lattice_angstrom": [[0.0, 5.523, 0.0], [-11.159, -2.761, 0.0], [-0.711, -2.085, 35.917]], "species": ["B", "B", "Pd", "Pd", "Pd", "Pd", "Pd", "Pd", "Pd", "Pd", "B", "B", "B", "B", "B", "N", "N", "N", "N", "N", "N", "N", "Ga", "Ga", "Ga", "Ga", "Ga", "Ga", "Ga", "N", "N", "N", "N", "N", "N", "N", "Ga", "Ga", "Ga", "Ga", "Ga", "Ga", "Ga", "N", "N", "N", "N", "N", "N", "N", "Ga", "Ga", "Ga", "Ga", "Ga", "Ga", "Ga", "N", "N", "N", "N", "N", "N", "N", "Ga", "Ga", "Ga", "Ga", "Ga", "Ga", "Ga", "N", "N", "N", "N", "N", "N", "N", "Ga", "Ga", "Ga", "Ga", "Ga", "Ga", "Ga", "N", "N", "N", "N", "N", "N", "N", "Ga", "Ga", "Ga", "Ga", "Ga", "Ga", "Ga", "N", "N", "N", "N", "N", "N", "N", "Ga", "Ga", "Ga", "Ga", "Ga", "Ga", "Ga", "N", "N", "N", "N", "N", "N", "N", "Ga", "Ga", "Ga", "Ga", "Ga", "Ga", "Ga", "N", "N", "N", "N", "N", "N", "N", "Ga", "Ga", "Ga", "Ga", "Ga", "Ga", "Ga", "Pd", "Pd", "Pd", "Pd", "Pd", "B", "Pd", "Pd", "Pd", "B", "B", "Pd", "Pd", "Pd", "Pd", "B", "B", "Pd", "Pd", "Pd", "Pd", "B", "B", "Pd", "Pd", "Pd", "Pd", "B", "B", "Pd", "Pd", "Pd", "Pd", "B", "B", "Pd", "Pd", "Pd", "Pd", "B", "B", "Pd", "Pd", "Pd", "Pd"], "cartesian_positions_angstrom": [[-7.995, 0.958, -14.677], [-2.367, -0.354, -14.299], [-2.906, 3.243, -13.508], [-5.551, 4.097, -13.512], [-0.019, 2.47, -13.444], [-8.248, -0.898, -13.395], [-9.283, 1.815, -13.326], [-6.496, 1.5, -13.295], [-0.879, 5.199, -12.957], [-3.752, 0.613, -12.907], [-4.633, 2.63, -12.217], [-1.485, 2.94, -12.073], [-7.888, 2.839, -12.127], [-6.475, -0.171, -12.094], [-9.586, 0.003, -12.076], [-4.744, 2.736, -10.762], [-1.579, 2.786, -10.676], [-0.011, 0.003, -10.718], [-3.208, 0.029, -10.702], [-7.93, 2.772, -10.69], [-6.392, -0.06, -10.668], [-9.559, 0.002, -10.653], [-1.605, 4.697, -10.074], [-4.701, -0.928, -10.078], [-6.335, 1.819, -10.06], [-9.638, 1.886, -10.065], [-0.012, 1.773, -10.054], [-3.165, 1.795, -10.042], [-7.983, -0.932, -9.973], [-6.364, 1.832, -8.133], [-4.787, -0.933, -8.129], [-9.553, 1.845, -8.121], [-3.184, 1.854, -8.106], [0.001, 1.851, -8.111], [-1.598, 4.609, -8.112], [-7.974, -0.925, -8.074], [-3.187, 0.001, -7.46], [-0.004, 0.004, -7.458], [-1.592, 2.778, -7.455], [-6.36, -0.007, -7.446], [-4.773, 2.764, -7.447], [-9.579, 0.01, -7.442], [-7.966, 2.744, -7.442], [-9.565, 0.002, -5.511], [-6.374, 0.001, -5.516], [-7.967, 2.758, -5.513], [-3.19, 0.0, -5.518], [-4.783, 2.761, -5.515], [0.003, 0.002, -5.517], [-1.593, 2.763, -5.515], [-0.002, 1.841, -4.859], [-7.97, -0.92, -4.86], [-9.567, 1.843, -4.857], [-4.778, -0.92, -4.858], [-6.373, 1.841, -4.856], [-1.593, 4.604, -4.862], [-3.185, 1.84, -4.862], [0.0, 1.841, -2.917], [-7.971, -0.92, -2.917], [-9.565, 1.841, -2.917], [-4.783, -0.92, -2.917], [-6.377, 1.841, -2.917], [-1.594, 4.602, -2.917], [-3.188, 1.841, -2.917], [-9.565, 0.0, -2.277], [-6.377, 0.0, -2.277], [-7.971, 2.761, -2.277], [-3.188, 0.0, -2.277], [-4.783, 2.761, -2.277], [0.0, 0.0, -2.277], [-1.594, 2.761, -2.277], [-9.565, 0.0, -0.32], [-6.377, 0.0, -0.32], [-7.971, 2.761, -0.32], [-3.188, 0.0, -0.32], [-4.783, 2.761, -0.32], [0.0, 0.0, -0.32], [-1.594, 2.761, -0.32], [0.0, 1.841, 0.32], [-7.971, -0.92, 0.32], [-9.565, 1.841, 0.32], [-4.783, -0.92, 0.32], [-6.377, 1.841, 0.32], [-1.594, 4.602, 0.32], [-3.188, 1.841, 0.32], [0.0, 1.841, 2.277], [-7.971, -0.92, 2.277], [-9.565, 1.841, 2.277], [-4.783, -0.92, 2.277], [-6.377, 1.841, 2.277], [-1.594, 4.602, 2.277], [-3.188, 1.841, 2.277], [-9.565, 0.0, 2.917], [-6.377, 0.0, 2.917], [-7.971, 2.761, 2.917], [-3.188, 0.0, 2.917], [-4.783, 2.761, 2.917], [0.0, 0.0, 2.917], [-1.594, 2.761, 2.917], [-9.567, -0.002, 4.87], [-6.376, -0.0, 4.871], [-7.97, 2.759, 4.874], [-3.193, 0.001, 4.874], [-4.782, 2.762, 4.876], [-0.004, -0.001, 4.876], [-1.6, 2.76, 4.873], [-0.004, 1.844, 5.501], [-7.97, -0.919, 5.498], [-9.566, 1.839, 5.5], [-4.784, -0.92, 5.51], [-6.373, 1.839, 5.507], [-1.602, 4.601, 5.503], [-3.19, 1.839, 5.514], [-7.97, -0.918, 7.455], [-0.009, 1.846, 7.461], [-1.61, 4.601, 7.464], [-9.568, 1.835, 7.46], [-6.372, 1.836, 7.469], [-4.787, -0.92, 7.473], [-3.19, 1.838, 7.479], [-0.012, 0.0, 8.057], [-7.968, 2.764, 8.067], [-9.564, -0.012, 8.086], [-4.782, 2.766, 8.104], [-1.6, 2.768, 8.105], [-6.38, -0.004, 8.105], [-3.198, -0.002, 8.114], [-0.014, 0.0, 10.013], [-7.972, 2.767, 10.025], [-9.562, -0.024, 10.052], [-4.784, 2.77, 10.068], [-1.602, 2.776, 10.075], [-6.39, -0.008, 10.076], [-3.21, -0.012, 10.094], [-9.567, 1.836, 10.63], [-6.393, 1.85, 10.709], [-0.007, 1.834, 10.718], [-3.201, 1.852, 10.747], [-1.593, 4.61, 10.771], [-7.959, -0.937, 10.771], [-4.803, -0.929, 10.805], [-10.981, 2.693, 12.794], [-2.622, 0.475, 12.864], [-8.175, 1.916, 12.875], [-5.305, 1.208, 12.902], [-6.25, -1.453, 13.014], [-10.019, 0.906, 13.029], [-0.694, 2.677, 13.075], [-3.466, 3.314, 13.132], [-9.01, -0.856, 13.224], [-6.482, 2.328, 14.118], [-1.113, 0.928, 14.149], [-4.25, -0.262, 15.072], [-6.966, 0.404, 15.153], [-1.424, 4.546, 15.118], [-9.795, 1.139, 15.145], [-3.26, 3.49, 15.215], [-8.8, -0.642, 15.35], [-10.685, -1.651, 15.577], [-7.813, 3.118, 15.62], [-2.314, 1.729, 15.704], [-5.076, 2.482, 15.664], [-11.088, 2.06, 16.562], [-5.395, 0.598, 16.57], [-3.055, 3.75, 17.467], [-8.628, -0.452, 17.478], [-0.271, 2.979, 17.539], [-5.791, -1.176, 17.623], [-2.112, 1.985, 17.888], [-7.636, 3.296, 17.758], [-3.925, 0.914, 18.085], [-9.491, 2.256, 17.921], [-1.123, 0.176, 18.088], [-6.66, 1.519, 18.045], [-9.921, 0.478, 18.947], [-4.234, -0.941, 19.042], [-1.848, 2.101, 20.019], [-7.395, 3.473, 19.902], [-10.203, -1.432, 19.854], [-4.577, 2.782, 20.086], [-0.845, 0.298, 20.217], [-6.384, 1.671, 20.169], [-2.682, 4.821, 20.483], [-8.29, 0.712, 20.267], [0.105, 4.053, 20.496], [-5.412, -0.066, 20.544]]}, "structure_relaxed_in_r2scan": {"lattice_angstrom": [[0.0, 5.523, 0.0], [-11.159, -2.761, 0.0], [-0.512, -1.922, 35.881]], "species": ["B", "B", "Pd", "Pd", "Pd", "Pd", "Pd", "Pd", "Pd", "Pd", "B", "B", "B", "B", "B", "N", "N", "N", "N", "N", "N", "N", "Ga", "Ga", "Ga", "Ga", "Ga", "Ga", "Ga", "N", "N", "N", "N", "N", "N", "N", "Ga", "Ga", "Ga", "Ga", "Ga", "Ga", "Ga", "N", "N", "N", "N", "N", "N", "N", "Ga", "Ga", "Ga", "Ga", "Ga", "Ga", "Ga", "N", "N", "N", "N", "N", "N", "N", "Ga", "Ga", "Ga", "Ga", "Ga", "Ga", "Ga", "N", "N", "N", "N", "N", "N", "N", "Ga", "Ga", "Ga", "Ga", "Ga", "Ga", "Ga", "N", "N", "N", "N", "N", "N", "N", "Ga", "Ga", "Ga", "Ga", "Ga", "Ga", "Ga", "N", "N", "N", "N", "N", "N", "N", "Ga", "Ga", "Ga", "Ga", "Ga", "Ga", "Ga", "N", "N", "N", "N", "N", "N", "N", "Ga", "Ga", "Ga", "Ga", "Ga", "Ga", "Ga", "N", "N", "N", "N", "N", "N", "N", "Ga", "Ga", "Ga", "Ga", "Ga", "Ga", "Ga", "Pd", "Pd", "Pd", "Pd", "Pd", "B", "Pd", "Pd", "Pd", "B", "B", "Pd", "Pd", "Pd", "Pd", "B", "B", "Pd", "Pd", "Pd", "Pd", "B", "B", "Pd", "Pd", "Pd", "Pd", "B", "B", "Pd", "Pd", "Pd", "Pd", "B", "B", "Pd", "Pd", "Pd", "Pd", "B", "B", "Pd", "Pd", "Pd", "Pd"], "cartesian_positions_angstrom": [[-8.198, 0.796, -14.65], [-2.55, -0.497, -14.287], [-3.05, 3.134, -13.487], [-5.855, 3.909, -13.423], [-0.142, 2.438, -13.474], [-8.562, -1.039, -13.507], [-9.394, 1.801, -13.29], [-6.662, 1.364, -13.326], [-1.038, 5.12, -12.944], [-4.043, 0.546, -12.886], [-4.681, 2.612, -12.172], [-1.535, 3.013, -12.078], [-7.85, 2.838, -12.201], [-6.043, -0.081, -12.037], [-9.69, -0.0, -12.116], [-4.738, 2.745, -10.706], [-1.583, 2.797, -10.666], [-0.015, 0.014, -10.702], [-3.187, 0.034, -10.634], [-7.907, 2.789, -10.738], [-6.312, -0.023, -10.627], [-9.546, 0.004, -10.69], [-1.59, 4.698, -10.06], [-4.662, -0.934, -10.011], [-6.331, 1.85, -10.037], [-9.612, 1.903, -10.122], [-0.008, 1.79, -10.077], [-3.156, 1.805, -10.032], [-7.943, -0.91, -10.049], [-6.356, 1.847, -8.107], [-4.768, -0.93, -8.07], [-9.533, 1.855, -8.148], [-3.168, 1.862, -8.078], [0.015, 1.861, -8.116], [-1.579, 4.612, -8.082], [-7.956, -0.912, -8.119], [-3.164, 0.01, -7.45], [0.02, 0.011, -7.48], [-1.573, 2.782, -7.451], [-6.358, -0.0, -7.455], [-4.759, 2.763, -7.431], [-9.557, 0.021, -7.478], [-7.96, 2.765, -7.465], [-9.554, 0.009, -5.524], [-6.37, 0.005, -5.511], [-7.961, 2.768, -5.519], [-3.18, 0.006, -5.5], [-4.776, 2.762, -5.493], [0.016, 0.007, -5.521], [-1.581, 2.766, -5.501], [0.012, 1.845, -4.869], [-7.966, -0.915, -4.868], [-9.558, 1.846, -4.869], [-4.773, -0.915, -4.863], [-6.372, 1.845, -4.862], [-1.58, 4.609, -4.868], [-3.175, 1.844, -4.861], [0.0, 1.841, -2.917], [-7.971, -0.92, -2.917], [-9.565, 1.841, -2.917], [-4.783, -0.92, -2.917], [-6.377, 1.841, -2.917], [-1.594, 4.602, -2.917], [-3.188, 1.841, -2.917], [-9.565, 0.0, -2.277], [-6.377, 0.0, -2.277], [-7.971, 2.761, -2.277], [-3.188, 0.0, -2.277], [-4.783, 2.761, -2.277], [0.0, 0.0, -2.277], [-1.594, 2.761, -2.277], [-9.565, 0.0, -0.32], [-6.377, 0.0, -0.32], [-7.971, 2.761, -0.32], [-3.188, 0.0, -0.32], [-4.783, 2.761, -0.32], [0.0, 0.0, -0.32], [-1.594, 2.761, -0.32], [0.0, 1.841, 0.32], [-7.971, -0.92, 0.32], [-9.565, 1.841, 0.32], [-4.783, -0.92, 0.32], [-6.377, 1.841, 0.32], [-1.594, 4.602, 0.32], [-3.188, 1.841, 0.32], [0.0, 1.841, 2.277], [-7.971, -0.92, 2.277], [-9.565, 1.841, 2.277], [-4.783, -0.92, 2.277], [-6.377, 1.841, 2.277], [-1.594, 4.602, 2.277], [-3.188, 1.841, 2.277], [-9.565, 0.0, 2.917], [-6.377, 0.0, 2.917], [-7.971, 2.761, 2.917], [-3.188, 0.0, 2.917], [-4.783, 2.761, 2.917], [0.0, 0.0, 2.917], [-1.594, 2.761, 2.917], [-9.57, -0.005, 4.859], [-6.379, -0.003, 4.861], [-7.972, 2.757, 4.862], [-3.194, 0.0, 4.863], [-4.783, 2.76, 4.865], [-0.006, -0.003, 4.865], [-1.602, 2.759, 4.862], [-0.008, 1.842, 5.507], [-7.974, -0.922, 5.504], [-9.568, 1.835, 5.505], [-4.786, -0.922, 5.514], [-6.376, 1.836, 5.512], [-1.605, 4.598, 5.511], [-3.192, 1.837, 5.52], [-7.976, -0.926, 7.445], [-0.014, 1.842, 7.451], [-1.615, 4.596, 7.457], [-9.571, 1.828, 7.45], [-6.374, 1.833, 7.457], [-4.789, -0.92, 7.46], [-3.193, 1.835, 7.471], [-0.014, -0.006, 8.07], [-7.973, 2.756, 8.081], [-9.57, -0.019, 8.104], [-4.785, 2.766, 8.116], [-1.604, 2.761, 8.123], [-6.385, -0.01, 8.111], [-3.202, -0.004, 8.128], [-0.021, -0.01, 10.003], [-7.976, 2.761, 10.022], [-9.575, -0.031, 10.051], [-4.795, 2.78, 10.061], [-1.614, 2.764, 10.084], [-6.404, -0.006, 10.06], [-3.221, -0.01, 10.094], [-9.576, 1.827, 10.674], [-6.391, 1.844, 10.73], [-0.008, 1.816, 10.747], [-3.225, 1.854, 10.788], [-1.597, 4.606, 10.768], [-7.965, -0.945, 10.78], [-4.821, -0.919, 10.839], [-10.978, 2.695, 12.828], [-2.607, 0.404, 12.85], [-8.17, 1.912, 12.893], [-5.263, 1.154, 12.893], [-6.246, -1.46, 13.008], [-10.016, 0.897, 13.004], [-0.718, 2.696, 13.097], [-3.478, 3.256, 13.186], [-9.002, -0.862, 13.236], [-6.483, 2.291, 14.07], [-1.109, 0.928, 14.137], [-4.256, -0.268, 15.084], [-6.952, 0.41, 15.153], [-1.416, 4.562, 15.126], [-9.799, 1.137, 15.132], [-3.238, 3.499, 15.235], [-8.783, -0.635, 15.338], [-10.677, -1.633, 15.568], [-7.788, 3.128, 15.596], [-2.32, 1.721, 15.693], [-5.07, 2.484, 15.61], [-11.07, 2.073, 16.556], [-5.372, 0.623, 16.571], [-3.052, 3.762, 17.449], [-8.636, -0.455, 17.447], [-0.283, 2.998, 17.552], [-5.778, -1.171, 17.609], [-2.106, 1.992, 17.867], [-7.634, 3.308, 17.736], [-3.915, 0.942, 18.092], [-9.472, 2.253, 17.902], [-1.108, 0.196, 18.076], [-6.64, 1.539, 18.018], [-9.912, 0.48, 18.93], [-4.209, -0.932, 19.03], [-1.864, 2.126, 20.004], [-7.406, 3.469, 19.877], [-10.203, -1.409, 19.834], [-4.596, 2.827, 20.118], [-0.849, 0.325, 20.201], [-6.379, 1.691, 20.142], [-2.671, 4.845, 20.492], [-8.261, 0.706, 20.216], [0.109, 4.078, 20.457], [-5.374, -0.016, 20.497]]}}, {"contact_face": "(120)", "contact_strains_percent": [2.9, 1.3], "area_angstrom2": 70.4, "formula": "B24Ga72N72Pd48", "electron_barrier_eV": 1.1, "hole_barrier_eV": 2.05, "interface_energy_J_per_m2": 1.3, "rough_electron_barrier_at_the_opposite_face_eV": 1.15, "k_mesh": [4, 2, 1], "largest_force_eV_per_angstrom": 0.106, "relaxation_settled": true, "thickest_mixed_layer_angstrom": 0.0, "contact_atoms": 72, "contact_atoms_over_3.6_angstrom_from_the_semiconductors": 46, "structure_from_the_learned_potential": {"lattice_angstrom": [[6.377, 0.0, 0.0], [0.0, 11.045, 0.0], [0.772, 3.607, 36.84]], "species": ["Pd", "Pd", "Pd", "Pd", "B", "B", "Pd", "Pd", "Pd", "Pd", "Pd", "Pd", "Pd", "Pd", "B", "B", "B", "B", "N", "N", "N", "N", "N", "N", "N", "N", "Ga", "Ga", "Ga", "Ga", "Ga", "Ga", "Ga", "Ga", "N", "N", "N", "N", "N", "N", "N", "N", "Ga", "Ga", "Ga", "Ga", "Ga", "Ga", "Ga", "Ga", "N", "N", "N", "N", "N", "N", "N", "N", "Ga", "Ga", "Ga", "Ga", "Ga", "Ga", "Ga", "Ga", "N", "N", "N", "N", "N", "N", "N", "N", "Ga", "Ga", "Ga", "Ga", "Ga", "Ga", "Ga", "Ga", "N", "N", "N", "N", "N", "N", "N", "N", "Ga", "Ga", "Ga", "Ga", "Ga", "Ga", "Ga", "Ga", "N", "N", "N", "N", "N", "N", "N", "N", "Ga", "Ga", "Ga", "Ga", "Ga", "Ga", "Ga", "Ga", "N", "N", "N", "N", "N", "N", "N", "N", "Ga", "Ga", "Ga", "Ga", "Ga", "Ga", "Ga", "Ga", "N", "N", "N", "N", "N", "N", "N", "N", "Ga", "Ga", "Ga", "Ga", "Ga", "Ga", "Ga", "Ga", "N", "N", "N", "N", "N", "N", "N", "N", "Ga", "Ga", "Ga", "Ga", "Ga", "Ga", "Ga", "Ga", "Pd", "Pd", "Pd", "Pd", "Pd", "Pd", "B", "B", "Pd", "Pd", "B", "B", "B", "B", "Pd", "Pd", "Pd", "Pd", "Pd", "Pd", "Pd", "Pd", "B", "B", "Pd", "Pd", "Pd", "Pd", "B", "B", "Pd", "Pd", "Pd", "Pd", "B", "B", "Pd", "Pd", "Pd", "Pd", "B", "B", "Pd", "Pd", "Pd", "Pd", "B", "B", "Pd", "Pd", "Pd", "Pd", "B", "B"], "cartesian_positions_angstrom": [[0.002, 6.083, -14.981], [3.19, 6.083, -14.981], [1.596, 0.381, -15.026], [4.785, 0.381, -15.026], [1.599, 9.487, -13.763], [4.787, 9.487, -13.763], [1.598, 4.665, -13.214], [4.786, 4.665, -13.214], [3.192, 2.253, -13.282], [0.004, 2.253, -13.282], [3.192, 10.428, -12.812], [0.004, 10.428, -12.812], [4.787, 7.471, -12.805], [1.599, 7.471, -12.805], [0.008, 5.792, -12.167], [3.196, 5.792, -12.167], [1.601, 2.889, -12.045], [4.789, 2.889, -12.045], [3.193, 11.009, -10.696], [0.005, 11.009, -10.696], [3.194, 5.584, -10.722], [0.006, 5.584, -10.722], [1.599, 8.24, -10.656], [4.788, 8.24, -10.656], [1.6, 2.788, -10.635], [4.788, 2.788, -10.635], [4.788, 10.088, -10.118], [1.6, 10.088, -10.118], [3.194, 1.737, -10.054], [0.006, 1.737, -10.054], [4.789, 4.677, -10.037], [1.6, 4.677, -10.036], [0.006, 7.467, -10.008], [3.194, 7.467, -10.008], [4.785, 10.119, -8.114], [1.597, 10.119, -8.114], [1.597, 4.613, -8.116], [4.786, 4.613, -8.116], [3.191, 1.841, -8.118], [0.003, 1.841, -8.118], [0.003, 7.36, -8.062], [3.191, 7.36, -8.062], [3.191, 11.024, -7.475], [0.003, 11.024, -7.475], [4.785, 8.295, -7.446], [1.597, 8.295, -7.446], [1.597, 2.758, -7.468], [4.786, 2.758, -7.468], [0.003, 5.537, -7.437], [3.191, 5.537, -7.437], [0.002, 0.002, -5.516], [3.19, 11.047, -5.516], [1.596, 2.763, -5.522], [6.378, 5.517, -5.502], [4.784, 2.763, -5.522], [3.19, 5.517, -5.502], [1.596, 8.285, -5.496], [4.784, 8.285, -5.496], [4.784, 10.129, -4.868], [1.596, 10.129, -4.868], [6.379, 1.838, -4.872], [4.784, 4.598, -4.861], [3.19, 1.838, -4.872], [1.596, 4.598, -4.861], [6.379, 7.368, -4.863], [3.19, 7.368, -4.863], [4.783, 10.125, -2.917], [1.594, 10.125, -2.917], [6.377, 1.841, -2.917], [4.783, 4.602, -2.917], [3.188, 1.841, -2.917], [1.594, 4.602, -2.917], [6.377, 7.363, -2.917], [3.188, 7.363, -2.917], [0.0, 0.0, -2.277], [3.188, 11.045, -2.277], [1.594, 2.761, -2.277], [6.377, 5.522, -2.277], [4.783, 2.761, -2.277], [3.188, 5.522, -2.277], [1.594, 8.284, -2.277], [4.783, 8.284, -2.277], [0.0, 0.0, -0.32], [3.188, 11.045, -0.32], [1.594, 2.761, -0.32], [6.377, 5.522, -0.32], [4.783, 2.761, -0.32], [3.188, 5.522, -0.32], [1.594, 8.284, -0.32], [4.783, 8.284, -0.32], [4.783, 10.125, 0.32], [1.594, 10.125, 0.32], [6.377, 1.841, 0.32], [4.783, 4.602, 0.32], [3.188, 1.841, 0.32], [1.594, 4.602, 0.32], [6.377, 7.363, 0.32], [3.188, 7.363, 0.32], [4.783, 10.125, 2.277], [1.594, 10.125, 2.277], [6.377, 1.841, 2.277], [4.783, 4.602, 2.277], [3.188, 1.841, 2.277], [1.594, 4.602, 2.277], [6.377, 7.363, 2.277], [3.188, 7.363, 2.277], [0.0, 0.0, 2.917], [3.188, 11.045, 2.917], [1.594, 2.761, 2.917], [6.377, 5.522, 2.917], [4.783, 2.761, 2.917], [3.188, 5.522, 2.917], [1.594, 8.284, 2.917], [4.783, 8.284, 2.917], [0.003, 0.004, 4.874], [3.191, 11.049, 4.874], [1.59, 2.762, 4.878], [6.372, 5.518, 4.88], [4.779, 2.762, 4.878], [3.184, 5.518, 4.88], [1.593, 8.28, 4.873], [4.781, 8.28, 4.873], [4.786, 10.123, 5.493], [1.598, 10.123, 5.493], [6.373, 1.845, 5.507], [4.778, 4.6, 5.511], [3.185, 1.845, 5.507], [1.589, 4.6, 5.511], [6.376, 7.361, 5.502], [3.187, 7.361, 5.502], [4.795, 10.121, 7.448], [1.607, 10.121, 7.448], [-0.002, 7.359, 7.467], [3.186, 7.359, 7.467], [6.366, 1.85, 7.476], [3.177, 1.85, 7.476], [1.581, 4.597, 7.481], [4.77, 4.597, 7.481], [0.015, -0.0, 8.062], [3.203, -0.0, 8.062], [4.781, 8.285, 8.081], [1.593, 8.285, 8.081], [3.174, 5.522, 8.095], [6.363, 5.522, 8.095], [4.769, 2.761, 8.113], [1.581, 2.761, 8.113], [0.051, 11.035, 10.008], [3.239, 11.035, 10.008], [4.778, 8.289, 10.048], [1.59, 8.289, 10.048], [3.149, 5.521, 10.068], [6.337, 5.521, 10.068], [4.763, 2.75, 10.107], [1.574, 2.75, 10.107], [1.654, 10.134, 10.676], [4.843, 10.134, 10.676], [3.178, 7.378, 10.722], [6.367, 7.378, 10.722], [4.746, 4.607, 10.744], [1.558, 4.607, 10.744], [3.164, 1.799, 10.763], [6.352, 1.799, 10.763], [3.969, 6.07, 12.904], [0.78, 6.07, 12.904], [1.068, 3.058, 12.866], [4.256, 3.058, 12.866], [2.329, 0.407, 12.922], [5.517, 0.407, 12.922], [0.747, 10.1, 13.057], [3.936, 10.1, 13.057], [5.548, 8.675, 13.083], [2.359, 8.675, 13.083], [5.53, 6.752, 14.091], [2.341, 6.752, 14.092], [0.784, 3.359, 14.88], [3.973, 3.359, 14.88], [5.565, 4.784, 14.934], [2.377, 4.784, 14.935], [0.777, 10.375, 15.159], [3.965, 10.375, 15.159], [0.75, 7.52, 15.272], [3.938, 7.521, 15.272], [2.4, 1.972, 15.221], [5.588, 1.972, 15.221], [2.372, 0.113, 16.324], [5.561, 0.113, 16.324], [2.366, 9.225, 17.301], [5.554, 9.225, 17.301], [0.778, 3.641, 17.056], [3.967, 3.641, 17.056], [0.768, 7.814, 17.383], [3.957, 7.814, 17.383], [0.778, 0.814, 17.512], [3.966, 0.814, 17.512], [2.364, 6.4, 17.404], [5.552, 6.4, 17.404], [2.371, 4.373, 18.204], [5.559, 4.373, 18.204], [2.372, 2.543, 19.375], [5.56, 2.543, 19.375], [0.773, 8.21, 19.47], [3.962, 8.21, 19.47], [0.774, 1.165, 19.65], [3.963, 1.165, 19.65], [0.776, 5.096, 19.398], [3.964, 5.096, 19.398], [2.368, 10.816, 19.745], [5.557, 10.816, 19.745], [2.368, 8.873, 20.766], [5.556, 8.873, 20.765], [2.369, 6.724, 21.248], [5.557, 6.724, 21.248], [0.777, 1.443, 21.79], [3.965, 1.443, 21.79], [0.773, 5.322, 21.479], [3.961, 5.322, 21.479]]}, "structure_relaxed_in_r2scan": {"lattice_angstrom": [[6.377, 0.0, 0.0], [0.0, 11.045, 0.0], [0.774, 3.526, 36.838]], "species": ["Pd", "Pd", "Pd", "Pd", "B", "B", "Pd", "Pd", "Pd", "Pd", "Pd", "Pd", "Pd", "Pd", "B", "B", "B", "B", "N", "N", "N", "N", "N", "N", "N", "N", "Ga", "Ga", "Ga", "Ga", "Ga", "Ga", "Ga", "Ga", "N", "N", "N", "N", "N", "N", "N", "N", "Ga", "Ga", "Ga", "Ga", "Ga", "Ga", "Ga", "Ga", "N", "N", "N", "N", "N", "N", "N", "N", "Ga", "Ga", "Ga", "Ga", "Ga", "Ga", "Ga", "Ga", "N", "N", "N", "N", "N", "N", "N", "N", "Ga", "Ga", "Ga", "Ga", "Ga", "Ga", "Ga", "Ga", "N", "N", "N", "N", "N", "N", "N", "N", "Ga", "Ga", "Ga", "Ga", "Ga", "Ga", "Ga", "Ga", "N", "N", "N", "N", "N", "N", "N", "N", "Ga", "Ga", "Ga", "Ga", "Ga", "Ga", "Ga", "Ga", "N", "N", "N", "N", "N", "N", "N", "N", "Ga", "Ga", "Ga", "Ga", "Ga", "Ga", "Ga", "Ga", "N", "N", "N", "N", "N", "N", "N", "N", "Ga", "Ga", "Ga", "Ga", "Ga", "Ga", "Ga", "Ga", "N", "N", "N", "N", "N", "N", "N", "N", "Ga", "Ga", "Ga", "Ga", "Ga", "Ga", "Ga", "Ga", "Pd", "Pd", "Pd", "Pd", "Pd", "Pd", "B", "B", "Pd", "Pd", "B", "B", "B", "B", "Pd", "Pd", "Pd", "Pd", "Pd", "Pd", "Pd", "Pd", "B", "B", "Pd", "Pd", "Pd", "Pd", "B", "B", "Pd", "Pd", "Pd", "Pd", "B", "B", "Pd", "Pd", "Pd", "Pd", "B", "B", "Pd", "Pd", "Pd", "Pd", "B", "B", "Pd", "Pd", "Pd", "Pd", "B", "B"], "cartesian_positions_angstrom": [[0.001, 6.04, -14.984], [3.189, 6.04, -14.984], [1.594, 0.39, -15.005], [4.783, 0.39, -15.005], [1.596, 9.474, -13.762], [4.785, 9.474, -13.762], [1.594, 4.659, -13.188], [4.783, 4.659, -13.188], [3.188, 2.224, -13.258], [-0.0, 2.224, -13.258], [3.19, 10.413, -12.788], [0.001, 10.413, -12.788], [4.785, 7.412, -12.847], [1.597, 7.412, -12.847], [-0.0, 5.806, -12.176], [3.188, 5.806, -12.176], [1.595, 2.885, -12.049], [4.783, 2.885, -12.049], [3.188, 11.014, -10.68], [-0.0, 11.014, -10.68], [3.189, 5.583, -10.724], [0.0, 5.583, -10.724], [1.595, 8.246, -10.666], [4.783, 8.246, -10.666], [1.594, 2.784, -10.64], [4.783, 2.784, -10.64], [4.783, 10.085, -10.112], [1.594, 10.085, -10.112], [3.188, 1.741, -10.048], [0.0, 1.741, -10.048], [4.783, 4.683, -10.043], [1.595, 4.683, -10.043], [0.001, 7.47, -10.021], [3.189, 7.47, -10.021], [4.783, 10.118, -8.104], [1.594, 10.118, -8.104], [1.594, 4.612, -8.118], [4.783, 4.612, -8.118], [3.188, 1.844, -8.111], [0.0, 1.844, -8.111], [0.0, 7.361, -8.063], [3.189, 7.361, -8.063], [3.188, 11.024, -7.474], [0.0, 11.024, -7.474], [4.783, 8.292, -7.449], [1.594, 8.292, -7.449], [1.594, 2.76, -7.468], [4.783, 2.76, -7.468], [0.0, 5.538, -7.444], [3.189, 5.538, -7.444], [-0.0, 0.005, -5.513], [3.188, 11.05, -5.513], [1.594, 2.765, -5.52], [6.377, 5.519, -5.504], [4.783, 2.765, -5.52], [3.188, 5.519, -5.504], [1.594, 8.287, -5.495], [4.783, 8.287, -5.495], [4.783, 10.13, -4.871], [1.594, 10.13, -4.871], [6.377, 1.839, -4.873], [4.783, 4.6, -4.864], [3.188, 1.839, -4.873], [1.594, 4.6, -4.864], [6.377, 7.37, -4.866], [3.188, 7.37, -4.866], [4.783, 10.125, -2.917], [1.594, 10.125, -2.917], [6.377, 1.841, -2.917], [4.783, 4.602, -2.917], [3.188, 1.841, -2.917], [1.594, 4.602, -2.917], [6.377, 7.363, -2.917], [3.188, 7.363, -2.917], [0.0, 0.0, -2.277], [3.188, 11.045, -2.277], [1.594, 2.761, -2.277], [6.377, 5.522, -2.277], [4.783, 2.761, -2.277], [3.188, 5.522, -2.277], [1.594, 8.284, -2.277], [4.783, 8.284, -2.277], [0.0, 0.0, -0.32], [3.188, 11.045, -0.32], [1.594, 2.761, -0.32], [6.377, 5.522, -0.32], [4.783, 2.761, -0.32], [3.188, 5.522, -0.32], [1.594, 8.284, -0.32], [4.783, 8.284, -0.32], [4.783, 10.125, 0.32], [1.594, 10.125, 0.32], [6.377, 1.841, 0.32], [4.783, 4.602, 0.32], [3.188, 1.841, 0.32], [1.594, 4.602, 0.32], [6.377, 7.363, 0.32], [3.188, 7.363, 0.32], [4.783, 10.125, 2.277], [1.594, 10.125, 2.277], [6.377, 1.841, 2.277], [4.783, 4.602, 2.277], [3.188, 1.841, 2.277], [1.594, 4.602, 2.277], [6.377, 7.363, 2.277], [3.188, 7.363, 2.277], [0.0, 0.0, 2.917], [3.188, 11.045, 2.917], [1.594, 2.761, 2.917], [6.377, 5.522, 2.917], [4.783, 2.761, 2.917], [3.188, 5.522, 2.917], [1.594, 8.284, 2.917], [4.783, 8.284, 2.917], [0.003, 0.011, 4.873], [3.192, 11.056, 4.873], [1.59, 2.766, 4.877], [6.374, 5.523, 4.878], [4.778, 2.766, 4.877], [3.185, 5.523, 4.878], [1.596, 8.287, 4.869], [4.784, 8.287, 4.869], [4.787, 10.129, 5.497], [1.599, 10.129, 5.497], [6.371, 1.851, 5.515], [4.779, 4.604, 5.514], [3.183, 1.851, 5.515], [1.59, 4.604, 5.514], [6.378, 7.367, 5.503], [3.19, 7.367, 5.503], [4.796, 10.128, 7.445], [1.607, 10.128, 7.445], [0.005, 7.367, 7.458], [3.194, 7.367, 7.458], [6.362, 1.859, 7.481], [3.174, 1.859, 7.481], [1.585, 4.603, 7.479], [4.773, 4.603, 7.479], [0.014, 0.005, 8.076], [3.203, 0.005, 8.076], [4.789, 8.29, 8.088], [1.601, 8.29, 8.088], [3.179, 5.532, 8.099], [6.367, 5.532, 8.099], [4.765, 2.769, 8.132], [1.576, 2.769, 8.132], [0.05, 11.043, 10.013], [3.238, 11.043, 10.013], [4.789, 8.291, 10.045], [1.6, 8.291, 10.045], [3.149, 5.532, 10.059], [6.338, 5.532, 10.059], [4.756, 2.764, 10.124], [1.568, 2.764, 10.124], [1.649, 10.14, 10.7], [4.837, 10.14, 10.7], [3.194, 7.385, 10.739], [6.382, 7.386, 10.739], [4.748, 4.633, 10.764], [1.56, 4.633, 10.764], [3.153, 1.803, 10.793], [6.341, 1.803, 10.793], [3.965, 6.053, 12.913], [0.777, 6.053, 12.913], [1.066, 3.056, 12.878], [4.254, 3.056, 12.878], [2.347, 0.443, 12.939], [5.535, 0.443, 12.939], [0.759, 10.121, 13.025], [3.948, 10.121, 13.025], [5.551, 8.694, 13.06], [2.363, 8.694, 13.06], [5.537, 6.788, 14.078], [2.348, 6.788, 14.078], [0.781, 3.396, 14.872], [3.969, 3.396, 14.872], [5.556, 4.812, 14.944], [2.368, 4.812, 14.944], [0.78, 10.402, 15.136], [3.969, 10.402, 15.136], [0.754, 7.578, 15.249], [3.942, 7.578, 15.249], [2.398, 1.992, 15.219], [5.586, 1.992, 15.219], [2.375, 0.109, 16.309], [5.563, 0.109, 16.309], [2.362, 9.222, 17.303], [5.551, 9.222, 17.303], [0.771, 3.659, 17.044], [3.96, 3.659, 17.044], [0.768, 7.805, 17.355], [3.956, 7.805, 17.355], [0.779, 0.776, 17.519], [3.968, 0.776, 17.519], [2.361, 6.389, 17.358], [5.549, 6.389, 17.358], [2.365, 4.374, 18.215], [5.554, 4.374, 18.215], [2.37, 2.512, 19.328], [5.559, 2.512, 19.328], [0.772, 8.139, 19.454], [3.961, 8.139, 19.454], [0.775, 1.139, 19.638], [3.963, 1.14, 19.638], [0.772, 5.083, 19.408], [3.96, 5.083, 19.408], [2.369, 10.796, 19.799], [5.557, 10.796, 19.799], [2.368, 8.806, 20.728], [5.557, 8.806, 20.728], [2.367, 6.656, 21.251], [5.555, 6.656, 21.251], [0.776, 1.377, 21.778], [3.964, 1.377, 21.778], [0.773, 5.247, 21.498], [3.961, 5.247, 21.498]]}}, {"contact_face": "(101)", "contact_strains_percent": [-2.5, -6.9], "area_angstrom2": 52.8, "formula": "B18Ga54N54Pd40", "electron_barrier_eV": 0.98, "hole_barrier_eV": 2.17, "interface_energy_J_per_m2": 1.22, "rough_electron_barrier_at_the_opposite_face_eV": 1.57, "k_mesh": [6, 4, 1], "largest_force_eV_per_angstrom": 0.07, "relaxation_settled": true, "thickest_mixed_layer_angstrom": 0.0, "contact_atoms": 58, "contact_atoms_over_3.6_angstrom_from_the_semiconductors": 40, "structure_from_the_learned_potential": {"lattice_angstrom": [[0.0, 5.523, 0.0], [-9.565, 0.0, 0.0], [4.779, -0.163, 37.448]], "species": ["B", "B", "B", "B", "Pd", "Pd", "Pd", "Pd", "Pd", "Pd", "Pd", "Pd", "B", "B", "N", "N", "N", "N", "N", "N", "Ga", "Ga", "Ga", "Ga", "Ga", "Ga", "N", "N", "N", "N", "N", "N", "Ga", "Ga", "Ga", "Ga", "Ga", "Ga", "N", "N", "N", "N", "N", "N", "Ga", "Ga", "Ga", "Ga", "Ga", "Ga", "N", "N", "N", "N", "N", "N", "Ga", "Ga", "Ga", "Ga", "Ga", "Ga", "N", "N", "N", "N", "N", "N", "Ga", "Ga", "Ga", "Ga", "Ga", "Ga", "N", "N", "N", "N", "N", "N", "Ga", "Ga", "Ga", "Ga", "Ga", "Ga", "N", "N", "N", "N", "N", "N", "Ga", "Ga", "Ga", "Ga", "Ga", "Ga", "N", "N", "N", "N", "N", "N", "Ga", "Ga", "Ga", "Ga", "Ga", "Ga", "N", "N", "N", "N", "N", "N", "Ga", "Ga", "Ga", "Ga", "Ga", "Ga", "Pd", "Pd", "Pd", "Pd", "Pd", "Pd", "Pd", "Pd", "B", "B", "B", "B", "Pd", "Pd", "Pd", "Pd", "Pd", "Pd", "Pd", "Pd", "B", "B", "B", "B", "Pd", "Pd", "Pd", "Pd", "Pd", "Pd", "Pd", "Pd", "B", "B", "B", "B", "Pd", "Pd", "Pd", "Pd", "Pd", "Pd", "Pd", "Pd"], "cartesian_positions_angstrom": [[-5.143, 2.334, -14.54], [-2.818, 5.091, -14.537], [-7.984, 4.819, -14.018], [-9.538, 2.056, -14.014], [-1.956, 1.41, -13.953], [-6.001, 4.172, -13.955], [-1.254, 3.986, -13.726], [-6.702, 1.225, -13.728], [-9.178, 0.367, -12.721], [-8.344, 3.128, -12.721], [-4.142, 2.593, -12.681], [-3.822, 5.356, -12.679], [-1.983, 2.738, -12.162], [-5.972, 5.499, -12.159], [-6.315, 5.505, -10.792], [-1.648, 2.743, -10.792], [-9.548, 0.029, -10.634], [-7.978, 2.79, -10.635], [-3.199, 5.501, -10.61], [-4.763, 2.74, -10.608], [-1.582, 4.65, -10.108], [-6.379, 1.888, -10.107], [-9.544, 1.851, -10.068], [-7.983, 4.612, -10.067], [-4.722, 4.539, -9.994], [-3.239, 1.778, -9.994], [-1.586, 4.59, -8.131], [-6.381, 1.829, -8.13], [-7.949, 4.622, -8.112], [-0.017, 1.86, -8.112], [-3.175, 1.838, -8.06], [-4.791, 4.599, -8.06], [-9.563, 0.008, -7.486], [-7.969, 2.769, -7.486], [-3.174, 5.509, -7.452], [-4.793, 2.747, -7.452], [-1.59, 2.772, -7.446], [-6.376, 0.011, -7.446], [-6.378, 0.003, -5.5], [-7.969, 2.763, -5.525], [-3.182, -0.004, -5.503], [-4.786, 2.758, -5.503], [0.002, 0.003, -5.525], [-1.591, 2.764, -5.5], [-7.973, 4.602, -4.873], [0.005, 1.842, -4.873], [-4.781, 4.602, -4.869], [-6.38, 1.843, -4.866], [-1.587, 4.604, -4.866], [-3.187, 1.84, -4.869], [-7.971, 4.602, -2.917], [0.0, 1.841, -2.917], [-4.783, 4.602, -2.917], [-6.377, 1.841, -2.917], [-1.594, 4.602, -2.917], [-3.188, 1.841, -2.917], [-6.377, 0.0, -2.277], [-7.971, 2.761, -2.277], [-3.188, 0.0, -2.277], [-4.783, 2.761, -2.277], [0.0, 0.0, -2.277], [-1.594, 2.761, -2.277], [-6.377, 0.0, -0.32], [-7.971, 2.761, -0.32], [-3.188, 0.0, -0.32], [-4.783, 2.761, -0.32], [0.0, 0.0, -0.32], [-1.594, 2.761, -0.32], [-7.971, 4.602, 0.32], [0.0, 1.841, 0.32], [-4.783, 4.602, 0.32], [-6.377, 1.841, 0.32], [-1.594, 4.602, 0.32], [-3.188, 1.841, 0.32], [-7.971, 4.602, 2.277], [0.0, 1.841, 2.277], [-4.783, 4.602, 2.277], [-6.377, 1.841, 2.277], [-1.594, 4.602, 2.277], [-3.188, 1.841, 2.277], [-6.377, 0.0, 2.917], [-7.971, 2.761, 2.917], [-3.188, 0.0, 2.917], [-4.783, 2.761, 2.917], [0.0, 0.0, 2.917], [-1.594, 2.761, 2.917], [-6.38, 0.0, 4.877], [-7.972, 2.76, 4.875], [-3.188, -0.004, 4.874], [-4.785, 2.758, 4.874], [-0.001, -0.001, 4.875], [-1.594, 2.762, 4.877], [-7.974, 4.6, 5.503], [0.001, 1.839, 5.504], [-4.783, 4.599, 5.496], [-6.379, 1.842, 5.509], [-1.593, 4.603, 5.51], [-3.19, 1.838, 5.496], [-3.192, 1.833, 7.454], [-4.784, 4.594, 7.454], [-9.565, 1.838, 7.466], [-7.976, 4.6, 7.465], [-6.38, 1.844, 7.478], [-1.595, 4.604, 7.478], [-6.376, 5.513, 8.067], [-1.6, 2.752, 8.069], [-4.773, 2.76, 8.086], [-3.203, -0.001, 8.087], [-9.559, 0.005, 8.101], [-7.982, 2.766, 8.101], [-6.369, 5.499, 10.032], [-1.612, 2.738, 10.034], [-3.221, 5.507, 10.052], [-4.758, 2.745, 10.052], [-9.552, 0.004, 10.072], [-7.992, 2.766, 10.074], [-6.373, 1.837, 10.629], [-1.607, 4.6, 10.63], [-4.79, 4.566, 10.756], [-3.189, 1.805, 10.757], [-7.971, 4.603, 10.778], [-9.574, 1.84, 10.777], [-6.421, 0.225, 12.646], [-1.548, 2.984, 12.649], [-6.426, 3.052, 12.843], [-1.547, 0.29, 12.845], [-3.884, 4.246, 13.307], [-4.086, 1.486, 13.316], [-8.763, 1.626, 13.35], [-8.772, 4.389, 13.351], [-7.579, 0.194, 14.373], [-0.389, 2.953, 14.372], [-5.07, 2.936, 14.42], [-2.902, 0.17, 14.423], [-5.97, 4.638, 15.274], [-1.99, 1.869, 15.277], [-1.294, 4.597, 15.333], [-6.672, 1.839, 15.335], [-9.169, 2.754, 16.399], [-4.376, 2.789, 16.485], [-8.36, 5.512, 16.398], [-3.587, 5.548, 16.49], [-0.382, 4.469, 17.274], [-5.219, 4.515, 17.275], [-2.75, 1.752, 17.279], [-7.588, 1.704, 17.278], [-1.016, 0.828, 17.973], [-5.84, 0.834, 18.023], [-2.124, 3.593, 18.024], [-6.947, 3.587, 17.972], [-9.291, 4.302, 19.322], [-4.544, 4.292, 19.32], [-8.236, 1.539, 19.325], [-3.419, 1.528, 19.322], [-0.436, 0.61, 20.034], [-5.167, 0.614, 20.063], [-2.8, 3.374, 20.065], [-7.529, 3.371, 20.035], [-1.11, 2.39, 20.846], [-5.892, 2.374, 20.81], [-2.07, 5.135, 20.811], [-6.852, 5.149, 20.849], [-9.245, 0.394, 22.067], [-4.376, 0.361, 22.057], [-8.282, 3.151, 22.068], [-3.585, 3.12, 22.058]]}, "structure_relaxed_in_r2scan": {"lattice_angstrom": [[0.0, 5.523, 0.0], [-9.565, 0.0, 0.0], [4.783, -0.116, 37.435]], "species": ["B", "B", "B", "B", "Pd", "Pd", "Pd", "Pd", "Pd", "Pd", "Pd", "Pd", "B", "B", "N", "N", "N", "N", "N", "N", "Ga", "Ga", "Ga", "Ga", "Ga", "Ga", "N", "N", "N", "N", "N", "N", "Ga", "Ga", "Ga", "Ga", "Ga", "Ga", "N", "N", "N", "N", "N", "N", "Ga", "Ga", "Ga", "Ga", "Ga", "Ga", "N", "N", "N", "N", "N", "N", "Ga", "Ga", "Ga", "Ga", "Ga", "Ga", "N", "N", "N", "N", "N", "N", "Ga", "Ga", "Ga", "Ga", "Ga", "Ga", "N", "N", "N", "N", "N", "N", "Ga", "Ga", "Ga", "Ga", "Ga", "Ga", "N", "N", "N", "N", "N", "N", "Ga", "Ga", "Ga", "Ga", "Ga", "Ga", "N", "N", "N", "N", "N", "N", "Ga", "Ga", "Ga", "Ga", "Ga", "Ga", "N", "N", "N", "N", "N", "N", "Ga", "Ga", "Ga", "Ga", "Ga", "Ga", "Pd", "Pd", "Pd", "Pd", "Pd", "Pd", "Pd", "Pd", "B", "B", "B", "B", "Pd", "Pd", "Pd", "Pd", "Pd", "Pd", "Pd", "Pd", "B", "B", "B", "B", "Pd", "Pd", "Pd", "Pd", "Pd", "Pd", "Pd", "Pd", "B", "B", "B", "B", "Pd", "Pd", "Pd", "Pd", "Pd", "Pd", "Pd", "Pd"], "cartesian_positions_angstrom": [[-5.169, 2.344, -14.544], [-2.799, 5.106, -14.544], [-8.024, 4.83, -14.01], [-9.509, 2.069, -14.009], [-1.94, 1.439, -13.959], [-6.028, 4.2, -13.96], [-1.239, 3.999, -13.731], [-6.728, 1.238, -13.732], [-9.203, 0.397, -12.708], [-8.33, 3.158, -12.708], [-4.204, 2.509, -12.698], [-3.764, 5.27, -12.698], [-2.063, 2.788, -12.16], [-5.906, 5.55, -12.16], [-6.304, 5.514, -10.8], [-1.665, 2.753, -10.799], [-9.55, 0.027, -10.631], [-7.984, 2.788, -10.631], [-3.204, 5.503, -10.602], [-4.765, 2.742, -10.602], [-1.59, 4.652, -10.1], [-6.379, 1.89, -10.1], [-9.56, 1.856, -10.07], [-7.974, 4.618, -10.07], [-4.721, 4.537, -9.994], [-3.248, 1.776, -9.994], [-1.586, 4.588, -8.12], [-6.383, 1.827, -8.12], [-7.95, 4.621, -8.11], [-0.02, 1.86, -8.11], [-3.177, 1.836, -8.052], [-4.792, 4.597, -8.052], [-9.564, 0.006, -7.488], [-7.971, 2.767, -7.488], [-3.176, 5.507, -7.452], [-4.794, 2.746, -7.452], [-1.594, 2.769, -7.442], [-6.376, 0.008, -7.442], [-6.378, 0.002, -5.494], [-7.971, 2.763, -5.523], [-3.184, -0.006, -5.5], [-4.786, 2.755, -5.5], [0.001, 0.002, -5.523], [-1.592, 2.764, -5.494], [-7.974, 4.602, -4.875], [0.004, 1.841, -4.875], [-4.782, 4.6, -4.87], [-6.382, 1.844, -4.868], [-1.588, 4.605, -4.868], [-3.188, 1.838, -4.87], [-7.971, 4.602, -2.917], [0.0, 1.841, -2.917], [-4.783, 4.602, -2.917], [-6.377, 1.841, -2.917], [-1.594, 4.602, -2.917], [-3.188, 1.841, -2.917], [-6.377, 0.0, -2.277], [-7.971, 2.761, -2.277], [-3.188, 0.0, -2.277], [-4.783, 2.761, -2.277], [0.0, 0.0, -2.277], [-1.594, 2.761, -2.277], [-6.377, 0.0, -0.32], [-7.971, 2.761, -0.32], [-3.188, 0.0, -0.32], [-4.783, 2.761, -0.32], [0.0, 0.0, -0.32], [-1.594, 2.761, -0.32], [-7.971, 4.602, 0.32], [0.0, 1.841, 0.32], [-4.783, 4.602, 0.32], [-6.377, 1.841, 0.32], [-1.594, 4.602, 0.32], [-3.188, 1.841, 0.32], [-7.971, 4.602, 2.277], [0.0, 1.841, 2.277], [-4.783, 4.602, 2.277], [-6.377, 1.841, 2.277], [-1.594, 4.602, 2.277], [-3.188, 1.841, 2.277], [-6.377, 0.0, 2.917], [-7.971, 2.761, 2.917], [-3.188, 0.0, 2.917], [-4.783, 2.761, 2.917], [0.0, 0.0, 2.917], [-1.594, 2.761, 2.917], [-6.379, -0.007, 4.877], [-7.971, 2.754, 4.879], [-3.187, -0.011, 4.876], [-4.785, 2.75, 4.876], [-0.001, -0.008, 4.879], [-1.593, 2.755, 4.877], [-7.972, 4.594, 5.511], [-0.0, 1.833, 5.511], [-4.785, 4.593, 5.501], [-6.379, 1.832, 5.515], [-1.593, 4.594, 5.515], [-3.187, 1.831, 5.5], [-3.185, 1.821, 7.456], [-4.787, 4.582, 7.456], [-9.568, 1.827, 7.472], [-7.971, 4.589, 7.472], [-6.38, 1.824, 7.481], [-1.593, 4.586, 7.481], [-6.373, 5.497, 8.099], [-1.6, 2.736, 8.099], [-4.771, 2.744, 8.093], [-3.202, -0.017, 8.094], [-9.558, -0.01, 8.115], [-7.98, 2.751, 8.115], [-6.364, 5.47, 10.071], [-1.609, 2.708, 10.071], [-3.222, 5.479, 10.043], [-4.751, 2.718, 10.043], [-9.55, -0.021, 10.074], [-7.989, 2.74, 10.074], [-6.366, 1.82, 10.645], [-1.608, 4.58, 10.645], [-4.773, 4.526, 10.791], [-3.2, 1.765, 10.791], [-7.982, 4.567, 10.82], [-9.557, 1.805, 10.82], [-6.417, 0.235, 12.678], [-1.552, 2.996, 12.678], [-6.439, 3.072, 12.82], [-1.53, 0.31, 12.82], [-3.902, 4.294, 13.294], [-4.068, 1.532, 13.295], [-8.746, 1.657, 13.349], [-8.789, 4.418, 13.35], [-7.602, 0.216, 14.373], [-0.367, 2.977, 14.373], [-5.065, 2.972, 14.378], [-2.904, 0.211, 14.378], [-6.095, 4.544, 15.281], [-1.873, 1.782, 15.281], [-1.395, 4.521, 15.301], [-6.574, 1.76, 15.3], [-9.083, 2.841, 16.353], [-4.293, 2.847, 16.408], [-8.451, 5.603, 16.353], [-3.675, 5.608, 16.408], [-0.413, 4.499, 17.225], [-5.219, 4.507, 17.24], [-2.749, 1.746, 17.24], [-7.555, 1.737, 17.225], [-1.049, 0.842, 17.969], [-5.87, 0.834, 18.002], [-2.098, 3.595, 18.002], [-6.919, 3.603, 17.969], [-9.271, 4.356, 19.29], [-4.506, 4.356, 19.287], [-8.262, 1.595, 19.29], [-3.461, 1.595, 19.287], [-0.426, 0.646, 20.025], [-5.175, 0.648, 20.044], [-2.793, 3.409, 20.044], [-7.542, 3.407, 20.025], [-1.108, 2.434, 20.816], [-5.88, 2.427, 20.748], [-2.087, 5.188, 20.749], [-6.859, 5.195, 20.816], [-9.261, 0.431, 22.054], [-4.385, 0.413, 22.037], [-8.272, 3.192, 22.054], [-3.583, 3.174, 22.037]]}}], "notes_on_the_results": {"notes": ["the search could add or remove atoms at the chemical potentials given, as if from a reservoir, and the interface energy includes what that gained; had the two crystals been their only source, with pure elements left over, the same cells would give 1.26 J/m², or less if those elements reacted in turn"]}, "run_times": ["structure search with the learned potential PET-MAD, 4 runs (166 to 216 atoms): 1,052 to 1,403 s each on 16 vCPUs (AMD EPYC).", "r²SCAN relaxation in our DFT code, 3 runs (166 to 216 atoms): 225 to 725 s each on 16 vCPUs (AMD EPYC).", "r²SCAN single point in our DFT code (186 atoms): 706 s on 16 vCPUs (AMD EPYC).", "r²SCAN single point in our DFT code, 2 runs (166 to 216 atoms): 158 to 333 s each on 16 vCPUs (AMD EPYC)."]}